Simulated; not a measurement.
{"formula": "BaTeO3", "space_group": "P2_1/c", "property": "electric field gradients and quadrupole couplings", "method": {"name": "r²SCAN+rVV10", "program": "dft", "known_error": "In our tests on 74 crystals, 83 quadrupole couplings of various elements lay typically 10% from the measured ones, and within 25% four times in five, though small ones can be far off."}, "notes": ["The gradients are for atoms at rest. Vzz is the tensor's principal value of largest size. A coupling is the size of eQVzz/h, for the isotope's tabulated quadrupole moment Q (Stone, IAEA, INDC(NDS)-0833, 2021). A site's number counts its element's sites in the structure's order.", "Spin–orbit coupling is left out, which can move the gradients at and beside Te. In our tests it moved some heavy elements' by next to nothing, and Bi's in Bi₂Se₃ by over half.", "The remaining notes are on the crystal's structure and ground state.", "The gap in r²SCAN+rVV10 is typically 20 to 30% too narrow, by our tests."], "caution": "The crystal's structure or ground state is in some doubt; see the notes after the results.", "structure": {"cell": {"a": 6.072, "b": 6.828, "c": 8.601, "beta": 93.73}, "sites": [["Ba", "4e", 0.1256, 0.2259, 0.1709], ["Te", "4e", 0.3698, 0.7081, 0.0793], ["O", "4e", 0.1054, 0.6513, 0.595], ["O", "4e", 0.3577, -0.074, 0.7693], ["O", "4e", 0.2469, 0.5096, 0.9485]], "relaxed_in": "r²SCAN+rVV10", "starting_structure": "a calculated one from the Alexandria database"}, "values": {"sites": {"Ba": {"Vzz_1e21_V_per_m2": 10.6, "asymmetry": 0.68, "isotope": "137Ba", "quadrupole_coupling_size_MHz": 60.6, "highest_NQR_line_MHz": 32.6}, "Te": {"Vzz_1e21_V_per_m2": -46.7, "asymmetry": 0.14}, "O1": {"Vzz_1e21_V_per_m2": 9.97, "asymmetry": 0.08, "Vzz_axis": "towards a neighbouring Te", "isotope": "17O", "quadrupole_coupling_size_MHz": 6.17, "highest_NQR_line_MHz": 1.85}, "O2": {"Vzz_1e21_V_per_m2": 10.2, "asymmetry": 0.09, "Vzz_axis": "towards a neighbouring Te", "isotope": "17O", "quadrupole_coupling_size_MHz": 6.31, "highest_NQR_line_MHz": 1.89}, "O3": {"Vzz_1e21_V_per_m2": 10.7, "asymmetry": 0.22, "Vzz_axis": "towards a neighbouring Te", "isotope": "17O", "quadrupole_coupling_size_MHz": 6.63, "highest_NQR_line_MHz": 1.97}}}, "ground_state": {"method": "r²SCAN+rVV10", "program": "dft", "energy_above_hull_meV_per_atom": 34, "magnetic_order": "none"}, "notes_on_the_results": {"notes": ["By Löwdin's projections, O1's p orbital along the axis of Vzz holds 1.48 electrons, and the two across it 1.76 each on average; O2's p orbital along the axis of Vzz holds 1.48 electrons, and the two across it 1.78 each on average; O3's p orbital along the axis of Vzz holds 1.47 electrons, and the two across it 1.78 each on average. These counts move charge from anions to cations, so they compare only between sites with like neighbours, and to about 0.03 electron. In our tests such counts followed large changes of a gradient, but not always those of about 10%.", "The remaining notes are on the crystal's structure and ground state.", "The crystal's relaxation moved far from the starting structure.", "The crystal's strongest bonds, judged by their lengths, formed layers before its relaxation, and now form a three-dimensional network.", "The crystal lies 34 meV per atom above another structure of this formula, a measured one (COD 1524714) in space group P2_1/m."]}, "run_times": {"this_property": ["r²SCAN+rVV10 single point with electric field gradients (20 atoms, 120 k-points): 12 s on 16 vCPUs (AMD EPYC).", "r²SCAN+rVV10 single point (20 atoms, 120 k-points): 18 s on 16 vCPUs (AMD EPYC).", "Together these used 8.0 vCPU-minutes."]}}